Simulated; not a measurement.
{"formula": "CaSn5Te6", "space_group": "C2/m", "property": "refractive index and optical absorption", "method": {"name": "r²SCAN+rVV10 by independent particles, moved to HSE06's gap, without excitons, local fields, phonons or spin–orbit coupling", "program": "dft", "known_error": "In our tests on 54 crystals with direct gaps over 1.2 eV, it missed the refractive index measured below the gap by 3% on average, while Abbe numbers were about a quarter too high, and absorption near the edge was often only half the measured."}, "notes": ["Coordinates of k are in the reciprocal axes of the conventional cell.", "The remaining notes are on the crystal's structure and ground state.", "The ground state's two gaps alone don't show whether spin–orbit coupling has inverted the bands.", "Without spin–orbit coupling, a narrow gap in r²SCAN+rVV10 of a compound of Sb, Te, Hg or Tl can be too wide as well as too narrow.", "With spin–orbit coupling a gap in r²SCAN+rVV10 is usually too narrow, unless the bands are inverted, so it needn't be nearer the real one than the gap without."], "caution": "Some of these results are doubtful; see the notes after them.", "structure": {"cell": {"a": 7.772, "b": 13.464, "c": 7.777, "beta": 109.44}, "sites": [["Ca", "2a", 0, 0, 0], ["Sn", "2d", 0, 0.5, 0.5], ["Sn", "4g", 0, 0.3319, 0], ["Sn", "4h", 0, 0.1641, 0.5], ["Te", "4i", 0.2506, 0, 0.7516], ["Te", "8j", 0.2498, 0.1667, 0.2497]], "relaxed_in": "r²SCAN+rVV10", "starting_structure": "a calculated one from the Alexandria database"}, "values": {"refractive_index_at_long_wavelengths": 5.34, "electronic_permittivity": 28.5, "refractive_index_at_589_nm": 4.8, "refractive_index_at_589_nm_by_polarisation": {"at 31° from a": 3.96, "at 51° from c": 5.01, "along b": 5.35}, "birefringence_at_long_wavelengths": 0.093, "birefringence_at_589_nm": 1.383, "abbe_number": null, "onset_of_direct_absorption_at_1_per_μm_eV": 0.88, "onset_above_band_gap_eV": 0.24, "onset_of_direct_absorption_at_10_per_μm_eV": 1.08, "direct_absorption_at_589_nm_per_μm": 100, "efficiency_of_an_ideal_solar_cell_0.5_μm_thick_by_direct_absorption_percent": 18.0}, "ground_state": {"method": "r²SCAN+rVV10", "program": "dft", "energy_above_hull_meV_per_atom": 21, "magnetic_order": "none"}, "notes_on_the_results": {"notes": ["Every transition is moved up by 0.14 eV, which makes the least direct gap 0.64 eV, as in HSE06. That is also its band gap.", "The transition across r²SCAN+rVV10's least direct gap, at the zone-boundary point k = (0, 1, 0), is allowed: its Kane energy 2|p|²/m is 1.02 eV, as a mean over polarisations.", "The polarisations' onsets lie close together: their spread, from where one reaches 1 per μm to where all do, is 0.05 eV.", "Up to 8 eV, the mean ε₂, smoothed, has a peak of 47 at 1.8 eV.", "Light of 589 nm lies above the direct gap, so the index there is the real part of a complex one, which we haven't tested and which can change fast with the wavelength. The mean index doesn't rise from 656 nm to 486, where it is 5.48 and 2.97, so it has no Abbe number.", "Sunlight (AM1.5G) offers 61.1 mA/cm² above the band gap of 0.64 eV, of which a film 500 nm thick on a mirror, with no reflection at its front, absorbs 53.8. With only the radiative loss of a perfect absorber with that gap, a film's efficiency would be 18.0%.", "Spin–orbit coupling, which is left out, narrows the least direct gap by 0.17 eV, and may move the onsets by as much.", "The onsets share the error of HSE06's gap. In our tests on 27 semiconductors to which it gave under 1 eV, HSE06 missed the measured gap by 0.2 eV on average."]}, "run_times": {"this_property": ["HSE06 single point with band energies (12 atoms, 36 k-points, bands at 6 k-points): 39 s on 16 vCPUs (AMD EPYC).", "r²SCAN+rVV10 single point with independent-particle optics, 2 runs (12 atoms, 100 k-points): 19 s (1 k-point for the optics, 25 empty bands) and 11 min (72 empty bands) on 16 vCPUs (AMD EPYC).", "Together these used 3.2 vCPU-hours."]}}